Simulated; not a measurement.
{"formula": "CsRbSiSeS2", "space_group": "C2/m", "property": "electric field gradients and quadrupole couplings", "method": {"name": "r²SCAN+rVV10", "program": "dft", "known_error": "In our tests on 74 crystals, 83 quadrupole couplings of various elements lay typically 10% from the measured ones, and within 25% four times in five, though small ones can be far off."}, "notes": ["The gradients are for atoms at rest. Vzz is the tensor's principal value of largest size. A coupling is the size of eQVzz/h, for the isotope's tabulated quadrupole moment Q (Stone, IAEA, INDC(NDS)-0833, 2021). A site's number counts its element's sites in the structure's order.", "The remaining notes are on the crystal's structure and ground state.", "The gap in r²SCAN+rVV10 is typically 20 to 30% too narrow, by our tests."], "caution": "Some of these results are doubtful; see the notes after them.", "structure": {"cell": {"a": 13.778, "b": 7.08, "c": 9.968, "beta": 127.37}, "sites": [["Cs", "4i", 0.1979, 0, 0.8083], ["Rb", "4i", 0.4163, 0, 0.6492], ["Si", "4i", 0.1143, 0, 0.1795], ["Se", "4i", 0.2981, 0, 0.2388], ["S", "4g", 0, 0.2285, 0], ["S", "4i", 0.1133, 0, 0.3859]], "relaxed_in": "r²SCAN+rVV10", "starting_structure": "a calculated one from the Open Quantum Materials Database"}, "values": {"sites": {"Cs": {"Vzz_1e21_V_per_m2": 5.31, "asymmetry": 0.91, "isotope": "133Cs", "quadrupole_coupling_size_MHz": 0.44, "highest_NQR_line_MHz": 0.086}, "Rb": {"Vzz_1e21_V_per_m2": 2.97, "asymmetry": 0.63, "Vzz_axis": "at 58° to its shortest bond (to S)", "isotope": "87Rb", "quadrupole_coupling_size_MHz": 9.58, "highest_NQR_line_MHz": 5.1}, "Si": {"Vzz_1e21_V_per_m2": -3.41, "asymmetry": 0.74}, "Se": {"Vzz_1e21_V_per_m2": 29.4, "asymmetry": 0.13}, "S1": {"Vzz_1e21_V_per_m2": -12.0, "asymmetry": 0.57, "isotope": "33S", "quadrupole_coupling_size_MHz": 20.2, "highest_NQR_line_MHz": 10.6}, "S2": {"Vzz_1e21_V_per_m2": 11.8, "asymmetry": 0.26, "isotope": "33S", "quadrupole_coupling_size_MHz": 19.8, "highest_NQR_line_MHz": 9.99}}}, "ground_state": {"method": "r²SCAN+rVV10", "program": "dft", "energy_above_hull_meV_per_atom": 5, "magnetic_order": "none"}, "notes_on_the_results": {"notes": ["Where the asymmetry is near 1, Vzz's sign and axis say little."]}, "run_times": {"this_property": ["r²SCAN+rVV10 single point with electric field gradients (12 atoms, 108 k-points): 9 s on 16 vCPUs (Intel Xeon)."]}}